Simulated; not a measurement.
{"formula": "Y5ScN6", "space_group": "C2/m", "property": "Seebeck coefficient against doping and temperature", "of": {"carriers": "holes"}, "method": {"name": "Boltzmann equation at a constant relaxation time, on r²SCAN's bands with spin–orbit coupling", "program": "The DFT code and BoltzTraP2 26.3.1", "known_error": "In our tests on 18 doped crystals with gaps under 1 eV in r²SCAN, it missed 76 measured coefficients by 24 μV/K in the median, and nine in ten by under 100."}, "notes": ["BoltzTraP2 interpolated the bands from 541 k-points that symmetry leaves distinct, and misses further points near the edges by about 1 meV.", "The undoped values hang on the gap, and the coefficient above all on the assumption that electrons and holes have the same relaxation time. At 300 K they hold only for a perfect crystal, since a real one's defects can outnumber so few carriers.", "Each mass is that of one parabolic band with as many holes and the same conductivity or Seebeck coefficient. Those are of the holes alone, and count the undoped crystal's own among them.", "The values without an axis are for grains of all orientations side by side. In so low a symmetry the axes are the conductivity's principal ones, which are found anew at each doping and temperature.", "While one sign of carrier conducts, the coefficient depends on how the relaxation time changes with energy, and not on its length. The second set of values has scattering in proportion to the density of states, which in doped crystals missed measurements by more, nearly always falling short, and sometimes had the wrong sign.", "Doping only moves the Fermi level in the static crystal's bands, which is crude at 10²¹ per cm³. Phonon drag and polarons are left out, and whether the crystal can be so doped or so heated isn't calculated."], "caution": "Some of these results are doubtful; see the notes after them.", "values": {"net_doping_per_cm3": [1e+18, 1e+19, 1e+20, 1e+21], "seebeck_coefficient_microvolt_per_K": {"300 K": [506, 313, 146, 43], "600 K": [363, 416, 231, 90], "900 K": [-101, 264, 290, 137]}, "seebeck_coefficient_with_scattering_by_density_of_states_microvolt_per_K": {"300 K": [426, 237, 94, 18], "600 K": [126, 337, 166, 38], "900 K": [-257, 40, 208, 60]}, "seebeck_coefficient_by_axis_microvolt_per_K": {"best conducting": {"300 K": [502, 308, 144, 43], "600 K": [374, 413, 229, 90], "900 K": [-102, 271, 289, 139]}, "second": {"300 K": [509, 315, 148, 43], "600 K": [357, 417, 232, 91], "900 K": [-97, 260, 290, 135]}, "third": {"300 K": [509, 315, 148, 43], "600 K": [359, 417, 232, 90], "900 K": [-105, 262, 290, 137]}}, "conductivity_over_relaxation_time_1e18_per_ohm_m_s": {"300 K": [0.049, 0.49, 4.8, 46], "600 K": [0.065, 0.48, 4.8, 45], "900 K": [0.55, 0.66, 4.7, 43]}, "conductivity_over_relaxation_time_by_axis_1e18_per_ohm_m_s": {"best conducting": {"300 K": [0.053, 0.52, 5.1, 47], "600 K": [0.067, 0.5, 5.0, 46], "900 K": [0.55, 0.67, 4.8, 44]}, "second": {"300 K": [0.048, 0.47, 4.7, 45], "600 K": [0.064, 0.47, 4.7, 44], "900 K": [0.55, 0.65, 4.6, 43]}, "third": {"300 K": [0.047, 0.47, 4.7, 45], "600 K": [0.064, 0.47, 4.7, 44], "900 K": [0.55, 0.65, 4.6, 43]}}, "undoped_seebeck_coefficient_microvolt_per_K": {"300 K": -429, "600 K": -223, "900 K": -151}, "undoped_seebeck_coefficient_with_scattering_by_density_of_states_microvolt_per_K": {"300 K": -639, "600 K": -377, "900 K": -279}, "undoped_seebeck_coefficient_by_axis_microvolt_per_K": {"best conducting": {"300 K": -457, "600 K": -231, "900 K": -155}, "second": {"300 K": -454, "600 K": -230, "900 K": -154}, "third": {"300 K": -374, "600 K": -207, "900 K": -144}}, "undoped_conductivity_over_relaxation_time_1e18_per_ohm_m_s": {"300 K": 0.00011, "600 K": 0.055, "900 K": 0.57}, "undoped_conductivity_over_relaxation_time_by_axis_1e18_per_ohm_m_s": {"best conducting": {"300 K": 0.00011, "600 K": 0.056, "900 K": 0.58}, "second": {"300 K": 0.00011, "600 K": 0.055, "900 K": 0.57}, "third": {"300 K": 0.00011, "600 K": 0.055, "900 K": 0.57}}, "undoped_carriers_of_each_sign_per_cm3": {"300 K": 650000000000000.0, "600 K": 3.4e+17, "900 K": 3.8e+18}, "fermi_level_below_the_valence_band_top_eV": {"300 K": [-0.08, -0.02, 0.07, 0.28], "600 K": [-0.22, -0.1, 0.03, 0.26], "900 K": [-0.28, -0.21, -0.03, 0.24]}, "conductivity_mass_in_electron_masses": {"300 K": [0.57, 0.57, 0.58, 0.62], "600 K": [0.58, 0.58, 0.59, 0.63], "900 K": [0.6, 0.6, 0.61, 0.65]}, "seebeck_mass_in_electron_masses": {"300 K": [1.1, 1.1, 1.3, 1.4], "600 K": [1.3, 1.3, 1.3, 1.6], "900 K": [1.5, 1.5, 1.5, 1.8]}, "highest_power_factor_over_relaxation_time_1e10_W_per_m_K2_s": {"300 K": 11, "600 K": 37, "900 K": 81}, "doping_at_that_power_factor_per_cm3": {"300 K": 2e+20, "600 K": 1e+21, "900 K": 1e+21}, "seebeck_coefficient_at_that_power_factor_microvolt_per_K": {"300 K": 103, "600 K": 90, "900 K": 137}, "with_a_coefficient_of_at_least_100_microvolt_per_K": {"highest_power_factor_over_relaxation_time_1e10_W_per_m_K2_s": {"600 K": 36}, "doping_at_that_power_factor_per_cm3": {"600 K": 8e+20}, "seebeck_coefficient_at_that_power_factor_microvolt_per_K": {"600 K": 101}}, "gap_of_these_bands_eV": 0.52}, "structure": {"cell": {"a": 5.923, "b": 10.26, "c": 5.92, "beta": 109.47}, "sites": [["Y", "2a", 0, 0, 0], ["Y", "4g", 0, 0.335, 0], ["Y", "4h", 0, 0.1669, 0.5], ["Sc", "2d", 0, 0.5, 0.5], ["N", "4i", 0.2568, 0, 0.7452], ["N", "8j", 0.2443, 0.3375, 0.7455]], "relaxed_in": "r²SCAN", "starting_structure": "a calculated one from the Alexandria database"}, "ground_state": {"method": "r²SCAN", "program": "dft", "energy_above_hull_meV_per_atom": 35, "magnetic_order": "none"}, "notes_on_the_results": {"notes": ["The undoped crystal's own electrons and holes change the coefficient by 10 μV/K or more up to 10¹⁸ per cm³ at 600 K and up to 10¹⁹ at 900 K, and the second set's often at heavier doping and lower temperature too. Those values, of which some even have their sign reversed, hang on the gap, and on giving electrons and holes the same relaxation time. r²SCAN usually makes a gap too narrow. HSE06 gives these bands a gap of 1.05 eV.", "The bands have a gap of 0.52 eV, against a gap of 0.54 eV without spin–orbit coupling.", "Within 0.3 eV of their top, the valence bands have maxima at Γ (one valley, shared by 2 bands) and at Γ (one valley, 0.05 eV lower).", "The highest power factor is sought among the dopings of 10¹⁷ to 10²¹ per cm³ that give the coefficient the carriers' own sign, and leave the Fermi level within 0.5 eV of the gap. At 600 and 900 K it is still rising at one of those limits. At 600 K its coefficient is under 100 μV/K in size, so the carriers' own conduction of heat would leave a poor thermoelectric.", "The remaining notes are on the crystal's structure and ground state.", "At its size, the gap in r²SCAN is typically 20 to 40% too narrow, by our tests, and can be under half the real one."]}, "run_times": {"this_property": ["r²SCAN+SOC single point with band energies, 3 runs (12 atoms, 5×5×5 k-mesh): from 19 s (bands at 77 k-points) to 50 s (bands at 258 k-points) on 16 vCPUs (AMD EPYC), summing to 1.9 min.", "BoltzTraP2, band interpolation and Boltzmann transport (12 atoms, 9 bands, 541 irreducible k-points): 7 s on 4 vCPUs (AMD EPYC).", "BoltzTraP2, band interpolation and search for valleys (12 atoms, 9 bands, 541 irreducible k-points): 5 s on 4 vCPUs (AMD EPYC).", "Together these used 30 vCPU-minutes."]}}